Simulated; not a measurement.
{"formula": "Sr5Mo2N7", "space_group": "P-1", "property": "point defect", "of": {"defect": "Si on N's site", "site": ["N", "2i", 0.0318, 0.5518, 0.8234]}, "method": {"name": "HSE06 supercell at one k-point, with the atoms held where r²SCAN left them after a search in PBEsol, and corrected for its size", "program": "VASP 6.6.1, with our DFT code for the band gap and the permittivities, and pydefect 0.10.1 for the correction"}, "notes": ["Only the nearest neighbours are listed, so longer bonds may be left out.", "The remaining notes are on the crystal's structure and ground state.", "The gap in r²SCAN is typically 20 to 30% too narrow, by our tests."], "structure": {"cell": {"a": 6.453, "b": 9.26, "c": 9.316, "alpha": 64.71, "beta": 83.38, "gamma": 89.38}, "sites": [["Sr", "2i", 0.0959, 0.2087, 0.4241], ["Sr", "2i", 0.2057, 0.4158, 0.6483], ["Sr", "2i", 0.237, 0.0115, 0.0595], ["Sr", "2i", 0.3473, 0.5904, 0.1746], ["Sr", "2i", 0.3972, 0.845, 0.7383], ["Mo", "2i", 0.0783, 0.3563, 0.0252], ["Mo", "2i", 0.3802, 0.785, 0.4134], ["N", "2i", 0.0318, 0.5518, 0.8234], ["N", "2i", 0.0892, 0.8082, 0.9645], ["N", "2i", 0.15, 0.6729, 0.3989], ["N", "2i", 0.2694, 0.9491, 0.4584], ["N", "2i", 0.3476, 0.2991, 0.0514], ["N", "2i", 0.451, 0.1359, 0.783], ["N", "2i", 0.4672, 0.3465, 0.4223]], "relaxed_in": "r²SCAN", "starting_structure": "a measured one from the Crystallography Open Database"}, "values": {"host_band_gap_eV": 2.09, "stable_charges": [0, -1], "transition_levels": [{"charges": "0/-1", "above_valence_band_eV": 0.79, "below_conduction_band_eV": 1.29}]}, "ground_state": {"method": "r²SCAN", "program": "our DFT code", "energy_above_hull_meV_per_atom": 0, "magnetic_order": "none"}, "notes_on_the_results": {"notes": ["Charges from +1 to −1 were calculated, in a supercell of 56 atoms whose images lie 9.9 Å apart. There, at one mean-value k-point, away from Γ, VASP relaxed ten defect structures with PBEsol, and then, with r²SCAN, the best at each charge that the defect held. A relaxation stops, often at its first step in the second functional, once it is predicted to gain under 4 meV more in the first or 8 meV in the second, and that gain is counted. One that runs out of steps may have up to 50 meV left. The size correction (after Kumagai and Oba) uses a static permittivity of 12.0 to 18.0 by axis. Of three sites it is on the one that is lowest at a charge of −1, by 0.78 and 0.92 eV in PBEsol. Its other charges were started only there, and on another site its levels may differ. Of the seven sites that N has, only three were calculated.", "VASP then ran HSE06 on four of the defect's structures and on the perfect cell, with the atoms held. Those are the states that were stable in r²SCAN or might become so, and the hybrid hasn't tested any other charge. The valence-band top is the perfect cell's highest level, moved by r²SCAN's step from its k-point to the true top, and the gap of 2.1 eV is HSE06's by our DFT code.", "As the Fermi level rises through the gap, the defect's charge goes from 0 to −1. (0/−1) lies 0.79 eV above the valence-band top and 1.29 eV below the conduction-band bottom. No positive state was found to be stable in the gap (though the crossing (+1/0) lies only 0.02 eV inside the valence band).", "Counting from the valence-band top, the study from r²SCAN's energies, in the same gap, has (+1/0) at 0.12 eV; (0/−1) at 0.85 eV.", "At a charge of −1, it has 2 Mo at 2.36 to 2.40 Å and 1 Sr at 2.81 Å, where N had 2 Mo at 2.00 to 2.03 Å and 1 Sr at 2.61 Å, and lies 0.4 Å off the site. At a charge of 0, with one unpaired electron and 76% of the atoms' spin on two Mo, it has 2 Mo at 2.36 to 2.39 Å and 1 Sr at 2.84 Å, where N had 2 Mo at 2.00 to 2.03 Å and 1 Sr at 2.61 Å, and lies 0.4 Å off the site."], "on_the_method": {"known_error": "Only two deep acceptors' levels were checked, which were 0.06 and 0.13 eV deeper than measured."}}, "run_times": {"this_property": ["Our DFT code, r²SCAN single point (28 atoms, 24 k-points): 8 s on 16 vCPUs (AMD EPYC).", "Our DFT code, HSE06 single point with band energies (28 atoms, 36 k-points, bands at 2 k-points): 4.9 min on 32 vCPUs (AMD EPYC).", "Our DFT code, r²SCAN single point with band energies (28 atoms, 48 k-points, bands at 4 k-points): 15 s on 16 vCPUs (AMD EPYC).", "Our DFT code, r²SCAN DFPT Γ-point phonons, permittivity and Born charges with their ground state (28 atoms, 48 k-points, further k-points of its own for the field's response): 3.7 min on 16 vCPUs (AMD EPYC).", "pydefect, finite-size charge corrections, 23 runs: 2 to 3 s each on 4 vCPUs (AMD EPYC), summing to 49 s.", "Its runs, timed or not, include those on the perfect crystal, and the semilocal search for the defect's structures."]}}